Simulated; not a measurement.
{"formula": "ZrC", "space_group": "Fm-3m", "property": "sound speeds, the Debye temperature, and rough estimates of the thermal conductivity", "method": {"name": "Christoffel's equation for sound, starting from the crystal as relaxed in PBE+D3", "program": "dft", "run_in": "PBE+D3", "by_quantity": ["Debye temperature, longitudinal speed of sound, transverse speed of sound: PBE+D3, from the elastic constants"], "in_general": "The elastic constants, from strained cells in the ground state's own method, give the speeds and the Debye temperature. Cahill's model gives the conductivity of a glass, and Slack's formula a rough one for the crystal, with no scattering calculated and the anharmonicity guessed from Poisson's ratio. In our test on 51 measured crystals, with r²SCAN's elastic constants, Slack's was typically off by a factor of 2.6, either way. The ground state's own program gives the stresses. Our own scripts fit the elastic constants to them, and apply the published formulas."}, "values": {"longitudinal_sound_speed_of_a_polycrystal_in_km/s": 8.29, "shear_sound_speed_of_a_polycrystal_in_km/s": 5.05, "Debye_mean_of_the_sound_speeds_in_km/s": 5.57, "highest_sound_speed_in_any_direction_in_km/s": 8.6, "lowest_sound_speed_in_any_direction_in_km/s": 4.81, "acoustic_impedance_of_a_polycrystal_in_MRayl": 55.7, "Debye_temperature_from_the_elastic_constants_in_K": 709, "least_lattice_thermal_conductivity_at_300_K_by_Cahill's_model_in_W/(m_K)": 1.4, "lattice_thermal_conductivity_at_300_K_by_Slack's_formula_in_W/(m_K)": null}, "structure": {"cell": {"a": 4.673}, "sites": [["Zr", "4a", 0, 0, 0], ["C", "4b", 0.5, 0.5, 0.5]], "relaxed_in": "PBE+D3", "starting_structure": "a measured one from the Crystallography Open Database"}, "notes_on_the_results": {"notes": ["Sound, from the elastic constants by the DFT code's PBE+D3: in a polycrystal 8.29 km/s lengthwise and 5.05 in shear, from a bulk modulus of 233 GPa, a shear modulus of 171 GPa and a density of 6.72 g/cm³. Its acoustic impedance is 55.7 MRayl.", "The three waves' speeds in km/s are 8.60, 4.81 and 4.81 along a. Over all directions they range from 4.81 to 8.60.", "Debye temperature: 709 K, from a mean speed of 5.57 km/s, which is over the single crystal's directions and weights the slowest waves most.", "Cahill's model gives 1.40 W/(m K) at 300 K for the conductivity that its lattice would have as a glass, which is roughly the least that it could have.", "In PBE+D3 it is a metal, whose electrons carry and scatter heat, so Slack's estimate is left out."]}, "run_times": {"this_calculation": ["PBE+D3 relaxation in a fixed cell for the elastic constants, 2 runs (2 atoms, 25×25×25 k-mesh, 1 step): 4 to 7 s each on 16 vCPUs (AMD EPYC)."]}}